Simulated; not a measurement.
{"formula": "Ag2MgSnTe4", "space_group": "I-42m", "property": "second-order optical susceptibility", "method": {"name": "r²SCAN perturbation theory to third order, for the electrons at low frequency with the ions held, on the structure from r²SCAN+rVV10", "program": "The DFT code, with our own scripts for the figures over directions", "known_error": "The error of these figures isn't known, since our tests against measurement counted no such run."}, "notes": ["The response has local fields but no excitons, and keeps r²SCAN's own gap, which is about 0.4 eV on its k-mesh, though a mesh can miss the band edges.", "A direction in square brackets is a lattice vector's.", "If spin–orbit coupling, which this response leaves out, makes the real gap narrower than r²SCAN's is without it, the electrons' response is probably larger, and if it closes or inverts the gap these values don't hold.", "The remaining notes are on the crystal's structure and ground state.", "The ground state's two gaps alone don't show whether spin–orbit coupling has inverted the bands.", "r²SCAN+rVV10 puts Cu's and Ag's filled d levels too high, so such a compound's gap is typically 0.6 to 1.1 eV too narrow, and can close.", "With spin–orbit coupling a gap in r²SCAN+rVV10 is usually too narrow, unless the bands are inverted, so it needn't be nearer the real one than the gap without."], "caution": "Some of these results are doubtful; see the notes after them.", "structure": {"cell": {"a": 6.396, "c": 12.93}, "sites": [["Ag", "4d", 0, 0.5, 0.25], ["Mg", "2a", 0, 0, 0], ["Sn", "2b", 0, 0, 0.5], ["Te", "8i", 0.2478, 0.2478, 0.3726]], "relaxed_in": "r²SCAN+rVV10", "starting_structure": "a calculated one, made by putting other elements into a structure from the Materials Project or the Crystallography Open Database and relaxing it with the learned potential PET-OMat"}, "values": {"powder_d_pm_per_V": null, "largest_d_with_pump_and_harmonic_polarised_alike_pm_per_V": null}, "ground_state": {"method": "r²SCAN+rVV10", "program": "dft", "energy_above_hull_meV_per_atom": 42, "magnetic_order": "none"}, "notes_on_the_results": {"notes": ["This run failed a check, so its figures are only in these notes, as calculated, and aren't given as values. In r²SCAN+rVV10 the least direct gap is only 0.40 eV, under our limit of 0.7 eV, below which a response of third order depends strongly on the gap, and may not be converged.", "d = χ⁽²⁾/2 in pm/V, with x, y and z along a, b and c: d₁₄ = −310, and symmetry gives the rest.", "Kurtz and Perry's root mean square over orientations, as for a powder, is 262 pm/V. With the pump and its harmonic polarised alike, d reaches 358 pm/V, along [221].", "The electrons' refractive index at low frequency is 3.032 for light polarised across c and 3.201 along it. Miller's ratio, the powder's d over the cube of the mean susceptibility of 8.54, is 0.420 pm/V. The run bounds its own numerical error at 0.05 pm/V in an entry of d.", "The remaining notes are on the crystal's structure and ground state.", "Another structure of this formula, one from Alexandria in space group I-4, lies 8 meV per atom below the crystal."]}, "run_times": {"this_property": ["r²SCAN DFPT Raman tensors and χ⁽²⁾ with their ground state (8 atoms, 4×4×4 k-mesh, 7×7×7 k-mesh for the density and further k-points of its own for the field's response): 16 min on 16 vCPUs (AMD EPYC)."]}}